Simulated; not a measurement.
{"material": "amorphous Be₀.₇In₀.₃O₁.₁₅ on Si", "family": "amorphous insulators on silicon, germanium and other cubic channels", "design": {"channel": "Si", "host": "Be", "guest": "In", "share": 0.3, "nitrogen": 0}, "what": "one periodic stack of amorphous Be₀.₇In₀.₃O₁.₁₅ and Si(001), with two interfaces", "formula": "Be51In22O100Si88", "method": "A stack is periodic, with two abrupt interfaces on Si(001), and has no native oxide, interlayer, hydrogen or fixed charge. The insulator has just enough extra anions to take the electrons of the faces' cut bonds. The insulator was melted and quenched between the faces by the learned potential PET-MAD, with every mass set to 25 u, under restraints that keep the channel whole, its back bonds free of anions, the anions apart and the film unpolarised. Then r²SCAN relaxed it for up to about eight steps at one k-point, with the channel's inner planes held, and lined up the two sides by the potentials at their atoms. The insulator's edges are medians over 6 cells of the glass alone, which PET-MAD quenched and r²SCAN relaxed. They are from PBE0 with 1/ε∞ of exact exchange, in one snapshot of PET-MAD's zero-point and 300 K vibrations. The channel's edges are HSE06's at r²SCAN's lattice, with the valence edge raised as spin–orbit coupling raises r²SCAN's. The code is our DFT code, but for the channel's lattice and spin–orbit shift and the glass's ε∞, which are VASP's.", "check_against_measurements": {"summary": "This method failed its check, against internal photoemission from one group on 12 channels and photoemission from seven groups on silicon. Between channels, a change in the insulator's conduction edge over the channel's valence edge was 0.68 eV off (root mean square), where 0.5 was allowed and predicting no change gives 0.70. A change of insulator was 0.69 eV off for electrons, against 0.64, and 0.87 for holes, against 0.92. Without silica, both were about twice as far off as predicting no change. Against internal photoemission, the conduction edges of insulators other than silica lay 0.5 eV too low on silicon, on average, and 0.5 eV too high on germanium. Barriers for holes were 0.7 eV too high on average, and Al₂O₃'s and HfO₂'s on silicon 0.9 to 2.3 eV too high. Nine of the alloy channels weren't compared, SiGe among them. The channel's gap, which the barrier for electrons subtracts, is unchecked, as are the density, the permittivity and the bonds.", "properties": {}}, "caveats": ["The potential feels no long-range field, and it sets where the ions near the interface end up, and so the interface's dipole. Melting eight pairs again in r²SCAN moved their mean barriers by up to 0.7 eV, and the standard errors leave that out.", "A stack has a gap if r²SCAN gives it over 0.3 eV at its one k-point. The others are averaged in, and the mean is unsound if they are the majority.", "By our own rule, a cell is partly crystallised if its cations' strongest Bragg peak is over half a perfect crystal's. Glassy ones have 0.15 to 0.4 of it, and some lie between.", "The hybrid's gaps of these glasses can miss those of real films by about 2 eV either way. Silica's is 9.9 eV against a measured 8.9 (Afanas'ev and Stesmans, 2000)."], "this_stack": {"electron_barrier_ev": null, "hole_barrier_ev": null, "r2scan_gap_at_one_k_point_ev": 0.008}, "mean_of_all_stacks": {"electron_barrier_ev": null, "hole_barrier_ev": null, "percent_with_a_gap": 0.0}, "partly_crystallised": false, "strongest_bragg_peak_of_the_cations": 0.128, "mean_atom_of_the_channel_faces": {"bonds_to_insulator_anions": 2.125, "bonds_to_insulator_cations": 0.062, "bonds_along_the_face": 0.0, "share_with_under_four_bonds": 0.0}, "largest_force_left_ev_angstrom": 1.579, "quench_ps": 14.7, "structure_from_learned_potential": {"lattice_angstrom": [[10.88, 0.0, 0.0], [0.0, 10.88, 0.0], [0.0, 0.0, 31.678]], "sites_fractional": [["Si", 0.0181, 0.012, 0.4327], ["Si", 0.2269, 0.2208, 0.4334], ["Si", 0.0166, 0.5176, 0.4308], ["Si", 0.2285, 0.7212, 0.4288], ["Si", 0.5271, 0.0187, 0.4249], ["Si", 0.7332, 0.2268, 0.4357], ["Si", 0.5175, 0.5178, 0.4303], ["Si", 0.7135, 0.7358, 0.4297], ["Si", 0.1237, 0.3698, 0.3891], ["Si", 0.3723, 0.125, 0.3875], ["Si", 0.1247, 0.8723, 0.3879], ["Si", 0.3746, 0.6199, 0.386], ["Si", 0.6288, 0.3719, 0.3897], ["Si", 0.876, 0.1236, 0.3897], ["Si", 0.6249, 0.8746, 0.382], ["Si", 0.8702, 0.6277, 0.3901], ["Si", 0.9973, 0.2494, 0.345], ["Si", 0.2503, 0.997, 0.3442], ["Si", 0.9963, 0.7502, 0.345], ["Si", 0.2483, 0.4943, 0.3443], ["Si", 0.4996, 0.2522, 0.345], ["Si", 0.7555, 0.0019, 0.3433], ["Si", 0.4948, 0.7483, 0.3425], ["Si", 0.7509, 0.4984, 0.3454], ["Si", 0.125, 0.125, 0.3005], ["Si", 0.375, 0.375, 0.3005], ["Si", 0.125, 0.625, 0.3005], ["Si", 0.375, 0.875, 0.3005], ["Si", 0.625, 0.125, 0.3005], ["Si", 0.875, 0.375, 0.3005], ["Si", 0.625, 0.625, 0.3005], ["Si", 0.875, 0.875, 0.3005], ["Si", 0.0, 0.0, 0.2576], ["Si", 0.25, 0.25, 0.2576], ["Si", 0.0, 0.5, 0.2576], ["Si", 0.25, 0.75, 0.2576], ["Si", 0.5, 0.0, 0.2576], ["Si", 0.75, 0.25, 0.2576], ["Si", 0.5, 0.5, 0.2576], ["Si", 0.75, 0.75, 0.2576], ["Si", 0.125, 0.375, 0.2147], ["Si", 0.375, 0.125, 0.2147], ["Si", 0.125, 0.875, 0.2147], ["Si", 0.375, 0.625, 0.2147], ["Si", 0.625, 0.375, 0.2147], ["Si", 0.875, 0.125, 0.2147], ["Si", 0.625, 0.875, 0.2147], ["Si", 0.875, 0.625, 0.2147], ["Si", 0.0, 0.25, 0.1717], ["Si", 0.25, 0.0, 0.1717], ["Si", 0.0, 0.75, 0.1717], ["Si", 0.25, 0.5, 0.1717], ["Si", 0.5, 0.25, 0.1717], ["Si", 0.75, 0.0, 0.1717], ["Si", 0.5, 0.75, 0.1717], ["Si", 0.75, 0.5, 0.1717], ["Si", 0.125, 0.125, 0.1288], ["Si", 0.375, 0.375, 0.1288], ["Si", 0.125, 0.625, 0.1288], ["Si", 0.375, 0.875, 0.1288], ["Si", 0.625, 0.125, 0.1288], ["Si", 0.875, 0.375, 0.1288], ["Si", 0.625, 0.625, 0.1288], ["Si", 0.875, 0.875, 0.1288], ["Si", 0.0029, 0.0008, 0.0835], ["Si", 0.2501, 0.2529, 0.0829], ["Si", 0.0059, 0.4977, 0.085], ["Si", 0.2502, 0.7541, 0.0843], ["Si", 0.4964, 0.0046, 0.0877], ["Si", 0.7517, 0.2499, 0.0853], ["Si", 0.4922, 0.5073, 0.0846], ["Si", 0.751, 0.7514, 0.0861], ["Si", 0.134, 0.385, 0.0365], ["Si", 0.3685, 0.1153, 0.0424], ["Si", 0.1372, 0.888, 0.0386], ["Si", 0.369, 0.6313, 0.0391], ["Si", 0.6217, 0.3799, 0.045], ["Si", 0.8817, 0.1286, 0.04], ["Si", 0.6292, 0.887, 0.0465], ["Si", 0.8807, 0.6276, 0.0446], ["Si", 0.9708, 0.2872, 0.9964], ["Si", 0.2592, 0.9831, 0.9775], ["Si", 0.0277, 0.732, 0.0022], ["Si", 0.2242, 0.5088, 0.9761], ["Si", 0.5272, 0.2187, 0.007], ["Si", 0.7435, 0.0113, 0.9981], ["Si", 0.4819, 0.7911, 0.0043], ["Si", 0.7589, 0.4944, 0.0027], ["O", 0.3748, 0.2915, 0.8939], ["O", 0.2718, 0.2176, 0.754], ["Be", 0.5554, 0.2144, 0.5478], ["Be", 0.0152, 0.0863, 0.7465], ["O", 0.1007, 0.9797, 0.7503], ["Be", 0.8966, 0.4532, 0.8522], ["O", 0.3357, 0.9297, 0.5296], ["Be", 0.1893, 0.5864, 0.8684], ["O", 0.0065, 0.7691, 0.8148], ["O", 0.2936, 0.1122, 0.5782], ["O", 0.1311, 0.9683, 0.6238], ["O", 0.9218, 0.8413, 0.6028], ["Be", 0.0459, 0.4482, 0.5161], ["Be", 0.028, 0.3986, 0.9196], ["O", 0.3704, 0.358, 0.8162], ["O", 0.2477, 0.7124, 0.7669], ["O", 0.1224, 0.6212, 0.4418], ["In", 0.9959, 0.4771, 0.6706], ["Be", 0.3868, 0.6945, 0.7814], ["Be", 0.0358, 0.7991, 0.8641], ["O", 0.5682, 0.7715, 0.9623], ["In", 0.6912, 0.1239, 0.7979], ["Be", 0.4408, 0.907, 0.8076], ["In", 0.3179, 0.7592, 0.5617], ["O", 0.3893, 0.8999, 0.9818], ["O", 0.6169, 0.2391, 0.661], ["O", 0.8469, 0.3625, 0.6137], ["Be", 0.8142, 0.5533, 0.9188], ["O", 0.3214, 0.5288, 0.8776], ["O", 0.6149, 0.6288, 0.4438], ["O", 0.6289, 0.1156, 0.4455], ["In", 0.2624, 0.2872, 0.6638], ["O", 0.6976, 0.2474, 0.9083], ["Be", 0.3999, 0.3459, 0.4927], ["O", 0.6779, 0.9481, 0.7669], ["Be", 0.3112, 0.4165, 0.9112], ["O", 0.1801, 0.5391, 0.8227], ["Be", 0.7622, 0.7005, 0.7002], ["In", 0.4717, 0.8433, 0.6668], ["In", 0.7899, 0.1809, 0.6193], ["Be", 0.9673, 0.3879, 0.5869], ["In", 0.2797, 0.0439, 0.7271], ["O", 0.1285, 0.5459, 0.5352], ["In", 0.7718, 0.8415, 0.8508], ["O", 0.9272, 0.87, 0.8863], ["O", 0.4241, 0.3509, 0.622], ["O", 0.1269, 0.7677, 0.5694], ["O", 0.5285, 0.0756, 0.5432], ["O", 0.9295, 0.0815, 0.591], ["O", 0.5875, 0.9952, 0.6754], ["In", 0.521, 0.3976, 0.7779], ["O", 0.0243, 0.6264, 0.7186], ["Be", 0.7306, 0.3951, 0.5817], ["O", 0.1204, 0.2106, 0.6242], ["Be", 0.5547, 0.0545, 0.8643], ["O", 0.8594, 0.8057, 0.6992], ["O", 0.5246, 0.7703, 0.5517], ["O", 0.3336, 0.7535, 0.9089], ["O", 0.2967, 0.8806, 0.6956], ["O", 0.006, 0.375, 0.869], ["In", 0.222, 0.652, 0.7041], ["O", 0.6412, 0.1235, 0.9858], ["Be", 0.3571, 0.8872, 0.4848], ["O", 0.715, 0.5541, 0.958], ["O", 0.8868, 0.4991, 0.8045], ["O", 0.1941, 0.4542, 0.6878], ["O", 0.7399, 0.8166, 0.4729], ["In", 0.3155, 0.1692, 0.8184], ["Be", 0.6086, 0.7195, 0.5846], ["In", 0.8514, 0.1409, 0.8931], ["Be", 0.852, 0.8819, 0.4947], ["O", 0.3836, 0.1412, 0.6787], ["O", 0.4806, 0.9377, 0.466], ["O", 0.4122, 0.6553, 0.6897], ["O", 0.0662, 0.1924, 0.7156], ["Be", 0.7076, 0.3419, 0.8692], ["Be", 0.1374, 0.2603, 0.7522], ["O", 0.1245, 0.114, 0.446], ["O", 0.9754, 0.3488, 0.5407], ["O", 0.2374, 0.3551, 0.5727], ["Be", 0.0496, 0.0873, 0.6186], ["O", 0.768, 0.4574, 0.5393], ["O", 0.4977, 0.9236, 0.8509], ["O", 0.9582, 0.7583, 0.9576], ["O", 0.2883, 0.7748, 0.4715], ["Be", 0.2592, 0.9944, 0.6022], ["Be", 0.2118, 0.8736, 0.6547], ["O", 0.9996, 0.2706, 0.9472], ["O", 0.5503, 0.4846, 0.7189], ["O", 0.8531, 0.38, 0.9972], ["O", 0.9664, 0.4606, 0.4748], ["Be", 0.8862, 0.9555, 0.5775], ["O", 0.4562, 0.3091, 0.5367], ["Be", 0.3933, 0.6186, 0.9112], ["Be", 0.8566, 0.3706, 0.5088], ["Be", 0.9216, 0.2023, 0.7053], ["In", 0.607, 0.9132, 0.5186], ["In", 0.473, 0.877, 0.914], ["O", 0.7417, 0.6649, 0.5839], ["O", 0.9514, 0.5273, 0.9284], ["In", 0.7011, 0.3949, 0.693], ["O", 0.1735, 0.4274, 0.9345], ["O", 0.474, 0.8033, 0.7771], ["O", 0.7859, 0.2782, 0.4791], ["Be", 0.9896, 0.7526, 0.6918], ["O", 0.1704, 0.9102, 0.9428], ["O", 0.6721, 0.2909, 0.7562], ["O", 0.2937, 0.2692, 0.475], ["Be", 0.3871, 0.051, 0.5468], ["O", 0.2808, 0.1071, 0.9489], ["Be", 0.3753, 0.3448, 0.5736], ["In", 0.4448, 0.5448, 0.6335], ["O", 0.4873, 0.258, 0.9598], ["O", 0.8782, 0.1262, 0.7542], ["O", 0.9164, 0.6762, 0.5371], ["Be", 0.0816, 0.2969, 0.838], ["Be", 0.324, 0.4979, 0.8266], ["O", 0.7742, 0.4809, 0.8768], ["In", 0.764, 0.9743, 0.7092], ["O", 0.0638, 0.3124, 0.7887], ["O", 0.5739, 0.6996, 0.6319], ["Be", 0.8527, 0.7621, 0.5704], ["O", 0.1058, 0.7681, 0.6614], ["O", 0.886, 0.3502, 0.7069], ["Be", 0.8092, 0.5867, 0.5463], ["Be", 0.7034, 0.5976, 0.6301], ["O", 0.6494, 0.2642, 0.5814], ["Be", 0.0627, 0.8274, 0.6086], ["In", 0.6163, 0.585, 0.8466], ["Be", 0.202, 0.2238, 0.5834], ["Be", 0.3933, 0.1849, 0.9283], ["In", 0.0886, 0.055, 0.899], ["O", 0.3294, 0.9875, 0.7918], ["O", 0.6882, 0.7261, 0.8092], ["O", 0.3599, 0.5252, 0.954], ["O", 0.4384, 0.574, 0.8009], ["Be", 0.5996, 0.1806, 0.9354], ["O", 0.1088, 0.6883, 0.8921], ["O", 0.5365, 0.6354, 0.9012], ["O", 0.9555, 0.9463, 0.4728], ["Be", 0.6194, 0.8009, 0.7701], ["O", 0.7928, 0.9493, 0.9552], ["In", 0.8722, 0.3248, 0.7776], ["O", 0.4556, 0.4542, 0.4698], ["Be", 0.6407, 0.6706, 0.9346], ["O", 0.6317, 0.4647, 0.6229], ["O", 0.7949, 0.258, 0.8344], ["O", 0.3095, 0.5855, 0.5916], ["O", 0.5119, 0.0755, 0.9125], ["O", 0.1605, 0.8957, 0.8631], ["Be", 0.0582, 0.6653, 0.5448], ["O", 0.7841, 0.5808, 0.6726], ["O", 0.0545, 0.4814, 0.6095], ["O", 0.5848, 0.3924, 0.8447], ["Be", 0.8565, 0.8303, 0.9307], ["Be", 0.5697, 0.3219, 0.6221], ["O", 0.8568, 0.1081, 0.6745], ["O", 0.7579, 0.7263, 0.9088], ["Be", 0.5259, 0.1273, 0.673], ["In", 0.1663, 0.8692, 0.7975], ["O", 0.1281, 0.6315, 0.9778], ["O", 0.7109, 0.0251, 0.8568], ["O", 0.6355, 0.7257, 0.7224], ["Be", 0.0286, 0.6443, 0.9323], ["O", 0.797, 0.9076, 0.5415], ["Be", 0.2052, 0.8102, 0.9048], ["In", 0.0375, 0.6005, 0.7868], ["O", 0.5115, 0.1657, 0.8322], ["Be", 0.1844, 0.4938, 0.5784], ["Be", 0.4655, 0.3107, 0.8554], ["O", 0.3338, 0.8761, 0.618], ["Be", 0.5369, 0.6249, 0.715], ["O", 0.1556, 0.1794, 0.8512]]}, "structure_after_r2scan": {"lattice_angstrom": [[10.88, 0.0, 0.0], [0.0, 10.88, 0.0], [0.0, 0.0, 31.678]], "sites_fractional": [["Si", 0.0196, 0.0131, 0.4326], ["Si", 0.2269, 0.2222, 0.4327], ["Si", 0.0161, 0.518, 0.4303], ["Si", 0.228, 0.7208, 0.4291], ["Si", 0.5264, 0.0198, 0.4242], ["Si", 0.7332, 0.2266, 0.4352], ["Si", 0.5178, 0.519, 0.4304], ["Si", 0.7129, 0.7369, 0.4289], ["Si", 0.1229, 0.3705, 0.3889], ["Si", 0.3717, 0.1259, 0.3872], ["Si", 0.1252, 0.8727, 0.3877], ["Si", 0.374, 0.6201, 0.386], ["Si", 0.6284, 0.3724, 0.3895], ["Si", 0.8762, 0.1234, 0.3895], ["Si", 0.624, 0.8754, 0.3815], ["Si", 0.8699, 0.6284, 0.3901], ["Si", 0.9975, 0.2494, 0.3448], ["Si", 0.2505, 0.9971, 0.3442], ["Si", 0.9966, 0.75, 0.345], ["Si", 0.2479, 0.4943, 0.3442], ["Si", 0.5, 0.2523, 0.3449], ["Si", 0.7555, 0.002, 0.3432], ["Si", 0.4945, 0.7479, 0.3426], ["Si", 0.7507, 0.4987, 0.3453], ["Si", 0.125, 0.125, 0.3005], ["Si", 0.375, 0.375, 0.3005], ["Si", 0.125, 0.625, 0.3005], ["Si", 0.375, 0.875, 0.3005], ["Si", 0.625, 0.125, 0.3005], ["Si", 0.875, 0.375, 0.3005], ["Si", 0.625, 0.625, 0.3005], ["Si", 0.875, 0.875, 0.3005], ["Si", 0.0, 0.0, 0.2576], ["Si", 0.25, 0.25, 0.2576], ["Si", 0.0, 0.5, 0.2576], ["Si", 0.25, 0.75, 0.2576], ["Si", 0.5, 0.0, 0.2576], ["Si", 0.75, 0.25, 0.2576], ["Si", 0.5, 0.5, 0.2576], ["Si", 0.75, 0.75, 0.2576], ["Si", 0.125, 0.375, 0.2147], ["Si", 0.375, 0.125, 0.2147], ["Si", 0.125, 0.875, 0.2147], ["Si", 0.375, 0.625, 0.2147], ["Si", 0.625, 0.375, 0.2147], ["Si", 0.875, 0.125, 0.2147], ["Si", 0.625, 0.875, 0.2147], ["Si", 0.875, 0.625, 0.2147], ["Si", 0.0, 0.25, 0.1717], ["Si", 0.25, 0.0, 0.1717], ["Si", 0.0, 0.75, 0.1717], ["Si", 0.25, 0.5, 0.1717], ["Si", 0.5, 0.25, 0.1717], ["Si", 0.75, 0.0, 0.1717], ["Si", 0.5, 0.75, 0.1717], ["Si", 0.75, 0.5, 0.1717], ["Si", 0.125, 0.125, 0.1288], ["Si", 0.375, 0.375, 0.1288], ["Si", 0.125, 0.625, 0.1288], ["Si", 0.375, 0.875, 0.1288], ["Si", 0.625, 0.125, 0.1288], ["Si", 0.875, 0.375, 0.1288], ["Si", 0.625, 0.625, 0.1288], ["Si", 0.875, 0.875, 0.1288], ["Si", 0.0049, 0.9971, 0.0837], ["Si", 0.2534, 0.2488, 0.0835], ["Si", 0.0024, 0.4989, 0.0866], ["Si", 0.25, 0.7452, 0.0801], ["Si", 0.496, 0.0055, 0.0872], ["Si", 0.7532, 0.2475, 0.0854], ["Si", 0.495, 0.5011, 0.0835], ["Si", 0.7502, 0.7514, 0.087], ["Si", 0.1265, 0.3791, 0.0408], ["Si", 0.3653, 0.1103, 0.04], ["Si", 0.1302, 0.8802, 0.0362], ["Si", 0.3869, 0.626, 0.0325], ["Si", 0.6214, 0.3724, 0.0439], ["Si", 0.8828, 0.1247, 0.0405], ["Si", 0.6324, 0.8875, 0.0469], ["Si", 0.8742, 0.6245, 0.0459], ["Si", 0.9727, 0.2817, 0.9984], ["Si", 0.2624, 0.9746, 0.9801], ["Si", 0.0131, 0.7266, 0.0019], ["Si", 0.2026, 0.4958, 0.9834], ["Si", 0.525, 0.2141, 0.0064], ["Si", 0.7452, 0.0105, 0.9984], ["Si", 0.4931, 0.7917, 0.004], ["Si", 0.7609, 0.488, 0.0044], ["O", 0.3738, 0.2738, 0.8916], ["O", 0.2739, 0.208, 0.7538], ["Be", 0.5585, 0.2121, 0.5466], ["Be", 0.0166, 0.0753, 0.7462], ["O", 0.1048, 0.9712, 0.7514], ["Be", 0.9116, 0.4391, 0.8539], ["O", 0.3366, 0.9287, 0.5294], ["Be", 0.1908, 0.5777, 0.8707], ["O", 0.0125, 0.7609, 0.8155], ["O", 0.2969, 0.1088, 0.5786], ["O", 0.1348, 0.9646, 0.6241], ["O", 0.9244, 0.837, 0.6024], ["Be", 0.048, 0.4441, 0.515], ["Be", 0.0396, 0.3806, 0.9208], ["O", 0.3759, 0.3487, 0.8166], ["O", 0.2509, 0.7029, 0.7683], ["O", 0.1214, 0.6214, 0.4418], ["In", 0.0054, 0.4694, 0.6707], ["Be", 0.3894, 0.6835, 0.7836], ["Be", 0.0369, 0.7934, 0.8648], ["O", 0.5714, 0.7599, 0.9614], ["In", 0.6981, 0.1167, 0.7977], ["Be", 0.4481, 0.8974, 0.8071], ["In", 0.3202, 0.7555, 0.5601], ["O", 0.3965, 0.8927, 0.9802], ["O", 0.6186, 0.2352, 0.6603], ["O", 0.85, 0.3564, 0.6128], ["Be", 0.8254, 0.5037, 0.9237], ["O", 0.3216, 0.5145, 0.8831], ["O", 0.6147, 0.6305, 0.4435], ["O", 0.6282, 0.1164, 0.4449], ["In", 0.27, 0.2815, 0.6636], ["O", 0.7046, 0.2323, 0.9088], ["Be", 0.4001, 0.3469, 0.492], ["O", 0.6846, 0.9355, 0.7685], ["Be", 0.3026, 0.3886, 0.9068], ["O", 0.1881, 0.5316, 0.8252], ["Be", 0.7658, 0.6962, 0.6992], ["In", 0.4761, 0.8384, 0.6662], ["In", 0.7915, 0.1753, 0.6185], ["Be", 0.9698, 0.384, 0.5862], ["In", 0.2825, 0.0346, 0.7268], ["O", 0.1304, 0.542, 0.5342], ["In", 0.7698, 0.8372, 0.8472], ["O", 0.9239, 0.8606, 0.8847], ["O", 0.4279, 0.3458, 0.6205], ["O", 0.1293, 0.7627, 0.5693], ["O", 0.5308, 0.0731, 0.5426], ["O", 0.9338, 0.0778, 0.5907], ["O", 0.592, 0.9902, 0.6764], ["In", 0.5257, 0.3932, 0.7782], ["O", 0.0302, 0.6224, 0.7188], ["Be", 0.7332, 0.3918, 0.5813], ["O", 0.1239, 0.2068, 0.6243], ["Be", 0.5602, 0.0465, 0.8637], ["O", 0.864, 0.8, 0.6991], ["O", 0.5269, 0.7699, 0.5506], ["O", 0.344, 0.7459, 0.9044], ["O", 0.2982, 0.8707, 0.6953], ["O", 0.0228, 0.362, 0.8704], ["In", 0.2282, 0.6487, 0.7044], ["O", 0.6398, 0.1192, 0.9857], ["Be", 0.3567, 0.8875, 0.4845], ["O", 0.7271, 0.5472, 0.9575], ["O", 0.9, 0.4911, 0.8074], ["O", 0.2006, 0.448, 0.6881], ["O", 0.7407, 0.8185, 0.4721], ["In", 0.3193, 0.1598, 0.8176], ["Be", 0.6105, 0.7175, 0.5833], ["In", 0.856, 0.1131, 0.8971], ["Be", 0.8533, 0.8825, 0.4942], ["O", 0.3879, 0.1327, 0.6787], ["O", 0.4789, 0.9382, 0.4652], ["O", 0.4177, 0.6487, 0.6888], ["O", 0.067, 0.1811, 0.7156], ["Be", 0.7172, 0.3225, 0.8687], ["Be", 0.1391, 0.249, 0.7517], ["O", 0.1246, 0.1159, 0.4459], ["O", 0.9778, 0.3455, 0.5398], ["O", 0.2396, 0.3507, 0.5719], ["Be", 0.0529, 0.0836, 0.6191], ["O", 0.7708, 0.455, 0.5391], ["O", 0.5057, 0.9141, 0.8506], ["O", 0.9458, 0.7449, 0.9559], ["O", 0.2878, 0.7735, 0.472], ["Be", 0.263, 0.9903, 0.6026], ["Be", 0.2149, 0.8665, 0.654], ["O", 0.0114, 0.2606, 0.9496], ["O", 0.5586, 0.4818, 0.7202], ["O", 0.8557, 0.3758, 0.9946], ["O", 0.9664, 0.459, 0.4742], ["Be", 0.8908, 0.9521, 0.5773], ["O", 0.4582, 0.3061, 0.5355], ["Be", 0.403, 0.6179, 0.9037], ["Be", 0.8587, 0.3685, 0.508], ["Be", 0.9229, 0.1945, 0.7052], ["In", 0.6081, 0.9119, 0.517], ["In", 0.4824, 0.8721, 0.9145], ["O", 0.7435, 0.663, 0.5827], ["O", 0.9641, 0.5072, 0.9292], ["In", 0.7054, 0.3908, 0.6919], ["O", 0.1933, 0.4164, 0.9394], ["O", 0.4784, 0.7906, 0.7774], ["O", 0.7855, 0.2758, 0.479], ["Be", 0.9939, 0.7462, 0.6918], ["O", 0.1784, 0.8925, 0.9443], ["O", 0.6765, 0.2846, 0.7568], ["O", 0.2933, 0.2722, 0.4741], ["Be", 0.3893, 0.0493, 0.5466], ["O", 0.2777, 0.0929, 0.9449], ["Be", 0.3775, 0.341, 0.5727], ["In", 0.4456, 0.5412, 0.6321], ["O", 0.4852, 0.2506, 0.9583], ["O", 0.8789, 0.1146, 0.7532], ["O", 0.9187, 0.6734, 0.5363], ["Be", 0.0837, 0.2771, 0.8377], ["Be", 0.3293, 0.4872, 0.8273], ["O", 0.787, 0.4594, 0.8788], ["In", 0.7686, 0.9678, 0.71], ["O", 0.0651, 0.2972, 0.7889], ["O", 0.5758, 0.6957, 0.6303], ["Be", 0.8539, 0.7612, 0.569], ["O", 0.1075, 0.7631, 0.6601], ["O", 0.8897, 0.3436, 0.7068], ["Be", 0.8109, 0.5849, 0.5455], ["Be", 0.7047, 0.5943, 0.6291], ["O", 0.6518, 0.2601, 0.5805], ["Be", 0.0646, 0.8204, 0.6088], ["In", 0.6348, 0.5721, 0.8492], ["Be", 0.2043, 0.2202, 0.5834], ["Be", 0.395, 0.1709, 0.9274], ["In", 0.106, 0.0496, 0.9033], ["O", 0.337, 0.9782, 0.7914], ["O", 0.6933, 0.7088, 0.8079], ["O", 0.3431, 0.5532, 0.9848], ["O", 0.4394, 0.5651, 0.8043], ["Be", 0.602, 0.1717, 0.9355], ["O", 0.1113, 0.6785, 0.894], ["O", 0.5419, 0.6035, 0.9034], ["O", 0.9575, 0.947, 0.4727], ["Be", 0.6237, 0.7877, 0.7696], ["O", 0.795, 0.9532, 0.954], ["In", 0.8741, 0.3208, 0.7775], ["O", 0.4564, 0.4578, 0.4705], ["Be", 0.6453, 0.6615, 0.9336], ["O", 0.6352, 0.4607, 0.6211], ["O", 0.8045, 0.2463, 0.8343], ["O", 0.3134, 0.5806, 0.5891], ["O", 0.5145, 0.0681, 0.9119], ["O", 0.1628, 0.886, 0.8647], ["Be", 0.0604, 0.6616, 0.5441], ["O", 0.7848, 0.5778, 0.6714], ["O", 0.0568, 0.4781, 0.6087], ["O", 0.5936, 0.3806, 0.8451], ["Be", 0.8489, 0.8246, 0.928], ["Be", 0.5726, 0.3177, 0.6211], ["O", 0.8577, 0.1031, 0.6738], ["O", 0.7367, 0.7414, 0.9052], ["Be", 0.5306, 0.1221, 0.673], ["In", 0.1717, 0.8633, 0.799], ["O", 0.1133, 0.6203, 0.9801], ["O", 0.7144, 0.0196, 0.8567], ["O", 0.6391, 0.7223, 0.7212], ["Be", 0.0271, 0.634, 0.933], ["O", 0.8009, 0.9033, 0.5415], ["Be", 0.2108, 0.8011, 0.9055], ["In", 0.0484, 0.5942, 0.7871], ["O", 0.5155, 0.1564, 0.8319], ["Be", 0.1872, 0.4898, 0.5772], ["Be", 0.4733, 0.2974, 0.8541], ["O", 0.336, 0.8706, 0.6176], ["Be", 0.5412, 0.6205, 0.7144], ["O", 0.1584, 0.1614, 0.8502]]}, "definitions": "The barrier for holes is the channel's valence edge less the insulator's, and that for electrons is the insulator's conduction edge less the channel's. By our own rule, the glass's valence edge passes over one filled level for every 20 anions, which in oxides usually puts it 0.2 to 0.7 eV under the highest, and with nitrogen can put it further. Its conduction edge passes over up to as many empty levels that are spread over fewer than ten atoms.", "notes_on_the_results": {"why_null": "Most of this design's stacks have no gap, so charge can cross their interfaces and pin the line-up. The mean barriers are left null, as are those of each stack with no gap."}, "run_times": ["r²SCAN and HSE06 on the channel's crystal in our DFT code (8 atoms): 26 s on 16 vCPUs (Intel Xeon).", "melt, quench and vibrations of the glass with PET-MAD, 6 runs (142 atoms): 2,126 to 3,503 s each on 4 vCPUs (AMD EPYC, Intel Xeon).", "r²SCAN relaxation of the glass in our DFT code, 6 runs (142 atoms): 213 to 849 s each on 16 vCPUs (AMD EPYC).", "levels of the glass in our DFT code, once with HSE06 and twice with dielectric-dependent PBE0, 6 runs (142 atoms): 196 to 513 s each on 16 vCPUs (AMD EPYC).", "melt and quench of the insulator on the channel with PET-MAD, 10 runs (261 atoms): 742 to 6,594 s each on 16 vCPUs (AMD EPYC, Intel Xeon).", "r²SCAN relaxation of the stack in our DFT code, 10 runs (261 atoms): 170 to 420 s each on 16 vCPUs (AMD EPYC, Intel Xeon)."]}